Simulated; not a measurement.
{"formula": "Cd4GeS6", "space_group": "Cc", "property": "band gap under pressure", "method": {"name": "r²SCAN, from cells of slightly less and more volume with the shape and atoms relaxed, at 0 K", "program": "dft", "known_error": "In our tests of r²SCAN on nine mostly stiff crystals without moments, the gap's dE/d ln V was on average 1.0 eV from the measured one and its dE/dP 7 meV per GPa, though a soft crystal's error per GPa can be many times that."}, "notes": ["The remaining notes are on the crystal's structure and ground state.", "The gap in r²SCAN is typically 20 to 30% too narrow, by our tests."], "structure": {"cell": {"a": 12.467, "b": 7.164, "c": 12.503, "beta": 110.17}, "sites": [["Cd", "4a", 0, 0.0803, 0], ["Cd", "4a", 0.1339, 0.3005, 0.3445], ["Cd", "4a", 0.3177, 0.3871, 0.6916], ["Cd", "4a", 0.3448, 0.1065, 0.0029], ["Ge", "4a", 0.068, 0.229, 0.7542], ["S", "4a", 0.1139, 0.4796, 0.6752], ["S", "4a", 0.1413, 0.0199, 0.2041], ["S", "4a", 0.1431, 0.273, 0.9399], ["S", "4a", 0.3228, 0.2454, 0.5067], ["S", "4a", 0.381, 0.2635, 0.1994], ["S", "4a", 0.4497, 0.2754, 0.8858]], "relaxed_in": "r²SCAN", "starting_structure": "a measured one from the Crystallography Open Database"}, "values": {"gap_slope_with_pressure_meV_per_GPa": 26.0, "gap_slope_with_log_volume_eV": -1.04, "least_direct_gap_slope_with_log_volume_eV": -1.04, "hydrostatic_bulk_modulus_GPa": 40.2}, "ground_state": {"method": "r²SCAN", "program": "dft", "energy_above_hull_meV_per_atom": 1, "band_gap_eV": 1.86, "magnetic_order": "none"}, "notes_on_the_results": {"notes": ["With 2% less and more volume (steps of 0.02 in ln V), and the shape and atoms relaxed, the pressure changes by +0.84 and −0.77 GPa, which is a bulk modulus of 40.2 GPa. Each 1% of volume changes a by 0.32%, b by 0.34% and c by 0.34%, and the angles too.", "The r²SCAN gap changes by +20 meV when squeezed and by −22 meV when stretched, so dE/d ln V is −1.04 eV and dE/dP is 26.0 meV per GPa.", "The gap stays direct, so the least direct gap has nearly the same slope."]}, "run_times": {"this_property": ["r²SCAN relaxation in a fixed cell, 7 runs (22 atoms, 81 k-points): from 25 s (1 step) to 44 s (5 steps) on 16 vCPUs, summing to 4.4 min.", "r²SCAN single point with band energies, 3 runs (22 atoms, 24 k-points, bands at 14 k-points): 12 to 14 s each on 16 vCPUs, summing to 40 s.", "Together these used 81 vCPU-minutes."]}}